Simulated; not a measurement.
{"material": "amorphous Ta₇₂Hf₂₂Zr₆ oxide", "family": "optical oxide films and glasses", "design": {"base": "Ta", "second": "Hf", "second_percent": 22, "third": "Zr", "third_percent": 6, "fourth": null, "fourth_percent": 0}, "nominal_atomic_percent": {"Hf": 6.55, "O": 70.24, "Ta": 21.43, "Zr": 1.79}, "method": "One cell of this glass, which learned potentials quenched from the melt and DFT then relaxed. One cell's values scatter about the glass's. Springs kept the hot anions from pairing. So fast a quench leaves more disorder than a real glass has, and the composition may really crystallise or unmix. VASP then calculated the cells in r²SCAN+rVV10 at one k-point, without spin. A cell counts as relaxed if no force is over 0.15 eV/Å. A learned potential proposes how the ions follow a strain or a field, and directions in which it slides are pinned. That can leave one cell's modulus a fifth too high. The moduli are Voigt's averages, an upper bound. Neighbours are counted within 1.32 times the cation's usual distance to its three nearest anions, and their means are over the cations. The mean bond length averages each kind of bond's median. The formation energy is from the elements' crystals and molecules, whose runs had their own cutoff and k-meshes, with no correction. The electrons' responses are plain r²SCAN's. The spectrum is of independent electrons on a finer mesh, with the empty bands raised by HSE06's shift. Tauc's line is fitted where α is 30,000 to 200,000 per cm, and no gap is given where it ends well below the cells' lowest transitions. The index is at 633 nm, from ε∞ in a finite field, with that spectrum's dispersion.", "check_against_measurements": {"summary": "Against measurements on dense films and bulk glasses of oxides and oxynitrides, this method's mean error, and its root-mean-square error in a change, were: density 1% low and 5% (45 cases); Young's modulus 18% low and 21% (29 cases); index 1% high and 3% (34 cases); dielectric constant κ 3% low and 37% (76 cases); Tauc gap 13% low and 23% (31 cases, and 1 with no value). Over amorphous materials of all sorts, they were 1% high and 2% for 50 bond lengths, and 1% high and 13% for 53 coordination numbers. No formation energy or thermal conductivity was compared.", "properties": {"density": {"bar": "met", "least_change_taken_as_resolved": "12%"}, "Young's modulus": {"bar": "missed, with an error in a change of 21% (23% among films), against a bar of 11% and 64% for predicting no change", "least_change_taken_as_resolved": "26%"}, "refractive index": {"bar": "missed, with an error in a change of 4.1% among films, against a bar of 3.5% and 19% for predicting no change", "least_change_taken_as_resolved": "7%"}, "dielectric constant κ": {"bar": "missed, with an error in a change of 37% (45% among films), against a bar of 15% and 90% for predicting no change", "least_change_taken_as_resolved": "57%"}, "Tauc gap": {"bar": "missed, with an error in a change of 23%, against a bar of 9% and 39% for predicting no change", "least_change_taken_as_resolved": "26%"}, "mean bond length": {"bar": "missed, with an error in a change of 2.7% among films, against a bar of 2% and 22% for predicting no change", "least_change_taken_as_resolved": "4%"}, "mean coordination number": {"bar": "missed, with an error in a change of 13% (15% among films), against a bar of 10% and 69% for predicting no change", "least_change_taken_as_resolved": "17%"}}}, "atoms_in_the_cell": {"Hf": 7, "O": 73, "Ta": 22, "Zr": 2}, "density_g_per_cm3": 8.122, "youngs_modulus_gpa": 110.313, "mean_coordination": 6.161, "mean_bond_length_angstrom": 2.036, "formation_energy_ev_per_atom": -3.219, "static_dielectric_constant": 20.557, "refractive_index": 2.142, "tauc_gap_ev": 4.591, "bulk_modulus_gpa": 87.925, "shear_modulus_gpa": 42.727, "electronic_dielectric_constant": 4.41, "hse06_gap_between_levels_at_gamma_ev": 4.622, "failures": [], "structure_from_the_learned_potential": {"cubic_cell_side_angstrom": 11.118, "positions_angstrom": {"Hf": [[6.204, 0.355, 7.853], [4.826, 5.475, 2.968], [10.423, 4.652, 4.409], [4.703, 4.376, 6.002], [4.633, 10.898, 2.145], [5.977, 9.276, 10.265], [0.999, 10.412, 8.242]], "O": [[9.073, 2.38, 5.715], [5.3, 1.767, 1.696], [4.701, 0.93, 3.882], [1.822, 8.644, 1.015], [1.625, 0.031, 4.397], [1.171, 2.056, 7.807], [7.406, 5.227, 10.036], [0.086, 10.441, 1.941], [2.646, 4.737, 5.702], [2.01, 0.545, 9.613], [4.697, 1.441, 9.102], [1.06, 3.493, 1.292], [6.476, 4.008, 2.578], [1.575, 3.616, 9.695], [5.076, 0.265, 6.295], [2.763, 11.02, 1.64], [8.863, 6.095, 0.811], [6.315, 3.046, 5.378], [9.647, 10.967, 4.425], [2.469, 10.698, 7.011], [10.983, 8.716, 7.524], [3.147, 5.723, 10.042], [10.523, 10.56, 9.866], [1.268, 8.34, 3.867], [2.999, 1.835, 5.688], [1.625, 6.946, 6.635], [6.865, 2.283, 7.707], [8.737, 0.174, 0.729], [6.344, 7.802, 6.277], [7.419, 8.406, 0.2], [7.519, 10.498, 9.34], [3.622, 9.823, 3.688], [8.707, 6.915, 6.914], [5.843, 9.206, 2.339], [9.408, 1.587, 8.343], [5.821, 3.806, 0.04], [6.709, 5.088, 7.171], [3.491, 6.636, 3.904], [5.38, 10.963, 0.129], [9.892, 4.39, 2.576], [1.181, 6.17, 0.359], [7.781, 10.878, 6.702], [7.223, 1.716, 10.269], [3.481, 2.754, 10.873], [3.603, 4.952, 1.506], [3.438, 3.572, 7.733], [8.384, 3.334, 0.869], [10.309, 8.183, 0.365], [6.323, 7.505, 8.916], [6.298, 6.375, 1.784], [7.915, 7.263, 3.764], [0.648, 4.484, 7.39], [5.826, 5.679, 4.81], [8.472, 4.832, 5.222], [10.289, 2.007, 10.65], [4.38, 3.728, 3.99], [4.301, 6.11, 7.073], [1.452, 9.049, 9.79], [0.985, 5.458, 3.563], [0.383, 3.06, 4.951], [10.209, 1.67, 2.413], [3.879, 8.965, 6.012], [10.736, 6.408, 5.447], [3.227, 7.729, 8.627], [9.086, 4.286, 8.001], [4.287, 8.291, 11.001], [9.416, 6.834, 9.171], [8.578, 9.467, 2.549], [5.173, 9.693, 8.405], [10.883, 0.03, 6.89], [10.382, 4.453, 10.558], [0.689, 6.476, 9.018], [7.455, 1.201, 3.249]], "Ta": [[10.76, 6.959, 7.365], [5.879, 2.429, 3.58], [8.883, 0.633, 10.004], [7.283, 4.797, 0.844], [9.34, 0.533, 6.117], [1.767, 10.008, 2.989], [2.318, 4.461, 0.298], [2.644, 7.635, 10.507], [1.762, 6.704, 4.65], [7.457, 6.539, 5.367], [2.817, 2.128, 9.142], [7.305, 8.175, 2.041], [1.732, 3.072, 6.206], [0.298, 9.595, 0.246], [8.958, 0.222, 2.656], [10.298, 3.091, 1.235], [7.893, 3.457, 6.756], [10.39, 6.326, 10.78], [5.486, 1.976, 10.893], [4.723, 8.071, 7.323], [7.608, 6.237, 8.54], [3.466, 10.954, 5.414]], "Zr": [[2.438, 5.599, 8.018], [10.7, 3.207, 8.85]]}}, "structure_relaxed_by_dft": {"cubic_cell_side_angstrom": 11.04, "positions_angstrom": {"Hf": [[6.139, 0.585, 7.882], [4.822, 5.354, 3.071], [10.333, 4.428, 4.487], [4.906, 4.18, 6.214], [4.649, 10.764, 2.12], [5.985, 9.234, 10.142], [0.938, 10.246, 8.197]], "O": [[9.283, 2.643, 5.518], [5.326, 1.721, 1.688], [4.768, 0.81, 3.88], [1.864, 8.579, 1.053], [1.661, 11.007, 4.413], [1.125, 2.071, 7.696], [7.335, 5.236, 9.963], [0.065, 10.309, 2.005], [2.784, 4.701, 5.703], [1.798, 0.501, 9.644], [4.496, 1.362, 9.041], [0.986, 3.454, 1.225], [6.47, 3.945, 2.546], [1.529, 3.636, 9.594], [5.034, 0.246, 6.342], [2.767, 10.93, 1.646], [8.766, 6.045, 0.868], [6.644, 2.999, 5.223], [9.746, 10.938, 4.464], [2.369, 10.67, 6.992], [10.975, 8.594, 7.403], [3.17, 5.668, 10.044], [10.319, 10.411, 9.908], [1.239, 8.201, 3.848], [3.108, 1.775, 5.68], [1.648, 6.84, 6.594], [6.265, 2.729, 7.517], [8.447, 0.19, 0.715], [6.263, 7.833, 6.181], [7.456, 8.326, 0.093], [7.484, 10.426, 9.107], [3.652, 9.651, 3.65], [8.642, 7.05, 6.856], [5.898, 9.102, 2.234], [8.975, 2.124, 7.916], [5.719, 3.782, 11.035], [6.76, 5.144, 7.126], [3.476, 6.592, 3.836], [5.345, 10.904, 0.091], [9.724, 4.21, 2.642], [1.18, 6.121, 0.389], [7.629, 0.295, 6.48], [7.006, 1.67, 9.885], [3.386, 2.68, 10.816], [3.557, 4.755, 1.643], [3.409, 3.521, 7.74], [8.24, 3.219, 0.748], [10.262, 8.09, 0.507], [6.227, 7.489, 8.834], [6.181, 6.303, 1.756], [7.882, 7.162, 3.685], [0.634, 4.45, 7.176], [5.803, 5.59, 4.867], [8.44, 4.862, 5.303], [10.108, 1.992, 10.317], [4.488, 3.58, 4.129], [4.366, 6.013, 7.146], [1.372, 8.886, 9.751], [0.966, 5.266, 3.586], [0.593, 2.89, 4.762], [10.172, 1.558, 2.161], [3.772, 8.893, 6.015], [10.66, 6.275, 5.404], [3.177, 7.661, 8.593], [9.122, 4.649, 7.913], [4.325, 8.248, 10.943], [9.345, 6.974, 9.18], [8.606, 9.328, 2.493], [5.131, 9.684, 8.336], [10.46, 0.086, 7.297], [10.236, 4.433, 10.512], [0.603, 6.279, 8.963], [7.522, 1.098, 3.261]], "Ta": [[10.656, 6.828, 7.284], [5.937, 2.348, 3.574], [8.742, 0.622, 10.03], [7.19, 4.756, 0.823], [9.327, 0.786, 6.068], [1.81, 9.855, 3.0], [2.339, 4.385, 0.334], [2.685, 7.57, 10.484], [1.761, 6.554, 4.62], [7.41, 6.54, 5.337], [2.645, 2.044, 9.063], [7.332, 8.015, 1.931], [1.843, 3.04, 6.09], [0.308, 9.523, 0.286], [9.026, 0.115, 2.706], [10.135, 3.118, 1.173], [7.927, 3.46, 6.784], [10.352, 6.326, 10.718], [5.343, 1.956, 10.807], [4.713, 8.024, 7.313], [7.618, 6.289, 8.502], [3.493, 10.817, 5.397]], "Zr": [[2.477, 5.527, 7.96], [10.602, 3.389, 8.701]]}}, "run_times": ["melt and quench on the learned potential PET-MAD-S 1.6 (with VASP's single points, to correct its pressure), 6 runs (101 to 104 atoms): 6,402 to 12,570 s each on 4 vCPUs (AMD EPYC, Intel Xeon).", "r²SCAN+rVV10 relaxation in VASP, 6 runs (101 to 104 atoms): 387 to 5,026 s each on 16 vCPUs (AMD EPYC, Intel Xeon).", "r²SCAN response to a field in VASP, 4 runs (101 to 104 atoms): 1,949 to 3,487 s each on 16 vCPUs (AMD EPYC).", "r²SCAN+rVV10 force constants in VASP, 4 runs (101 to 104 atoms): 601 to 921 s each on 16 vCPUs (AMD EPYC, Intel Xeon).", "r²SCAN+rVV10 elastic constants in VASP, 6 runs (101 to 104 atoms): 1,292 to 1,478 s each on 16 vCPUs (AMD EPYC, Intel Xeon).", "HSE06 levels in VASP, 4 runs (101 to 104 atoms): 314 to 1,275 s each on 16 vCPUs (AMD EPYC, Intel Xeon).", "r²SCAN optical spectrum in VASP, 4 runs (101 to 104 atoms): 745 to 1,023 s each on 16 vCPUs (AMD EPYC)."]}